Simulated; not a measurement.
{"formula": "MgSn(PO4)2", "space_group": "C2/m", "property": "lattice thermal conductivity", "of": {"temperature_K": 300}, "method": {"name": "the phonons' Boltzmann equation with three-phonon, four-phonon and isotope scattering, and wave-like tunnelling between branches, on forces from r²SCAN", "program": "The DFT code, phono3py 4.13 and FourPhonon 1.3, with our own scripts for the force constants", "known_error": "In our test of r²SCAN near 300 K on 44 crystals that are bonded in three dimensions, it lay typically 13% above single crystals' measured values and 50% above polycrystals', and one in ten was off by a factor of 2."}, "notes": ["The crystal is taken as perfectly ordered, and any mixing of its elements on one kind of site, as in a solid solution, would usually lower the conductivity, and greatly if their masses differ widely.", "The conductivity is a mean over directions, for the perfect lattice as it is at 0 K, whether or not that survives to this temperature.", "The force constants were fitted to the forces in 118 randomly displaced supercells, with Born charges found by perturbation theory with r²SCAN.", "The strongest bonds set the cubic forces' share, which says little of a loosely held atom.", "The carriers' medians are weighted by the heat that each mode carries, and that of the free path needn't be the product of the other two. These medians follow whichever modes still carry the heat, so more scattering can raise them.", "The carriers' speed along a direction is only its part that way, and the figures that name no direction are of the mean.", "Branches are counted from the lowest at each wavevector.", "The phonons' mesh has 630 wavevectors, and a listed mode's share of the heat is that of all its equivalent wavevectors together. The modes nearest Γ also stand for the longer waves that the mesh misses, so their shares, and those of the lowest frequencies, depend on the mesh.", "Tunnelling between branches is in the conductivity, and is left out of the shares of the heat and of the medians.", "An element's sites are numbered in the order in which the structure lists them.", "Wavevectors q are in the reciprocal axes of the conventional cell.", "The values leave out spin–orbit coupling.", "The remaining notes are on the crystal's structure and ground state.", "The gap in r²SCAN is typically 20 to 30% too narrow, by our tests."], "values": {"conductivity_W_per_m_K": 8.1, "conductivity_by_axis_W_per_m_K": {"a": 8.3, "b": 11, "c": 5.3}, "principal_conductivities_W_per_m_K": [4.5, 9.2, 11], "isotopically_pure_conductivity_W_per_m_K": 8.2, "conductivity_in_100_nm_grains_W_per_m_K": 5.4, "conductivity_by_axis_within_one_100_nm_grain_W_per_m_K": {"a": 5.0, "b": 7.8, "c": 3.5}, "frequency_below_which_heat_is_carried_in_100_nm_grains_cm-1": {"50%": 105, "90%": 256}, "percent_of_heat_by_the_lowest_three_branches_in_100_nm_grains": 69, "lattice_thermal_diffusivity_mm2_per_s": 3.5, "isochoric_heat_capacity_MJ_per_m3_K": 2.34, "heat_carriers": {"median_free_path_nm": 28, "median_speed_km_per_s": 3.5, "median_lifetime_ps": 8.2, "percent_of_heat_capacity_that_carries_half_the_heat": 1.2}, "heat_carriers_along_the_best_direction": {"median_speed_km_per_s": 2.7, "median_lifetime_ps": 6.3, "percent_of_heat_capacity_that_carries_half_the_heat": 1.4}, "heat_carriers_along_the_worst_direction": {"median_speed_km_per_s": 2.0, "median_lifetime_ps": 8.1, "percent_of_heat_capacity_that_carries_half_the_heat": 0.68}, "frequency_below_which_heat_is_carried_cm-1": {"50%": 81, "90%": 228}, "percent_of_heat_by_frequency_cm-1": {"0 to 50": 22, "50 to 100": 38, "100 to 150": 19, "150 to 200": 7, "200 to 250": 7, "250 to 300": 2, "over 300": 5}, "percent_of_heat_by_branch": {"1": 24, "2": 29, "3": 26, "4": 2, "5": 2, "6": 2, "7 to 36": 16}, "modes_that_carry_the_most_heat": [{"branch": 3, "at": "q = (1/5, 0, 0)", "equivalent_wavevectors": 2, "frequency_cm-1": 53, "speed_km_per_s": 6.3, "lifetime_ps": 44, "percent_of_heat": 4.5}, {"branch": 2, "at": "q = (0, 1/9, 1/7)", "equivalent_wavevectors": 4, "frequency_cm-1": 42, "speed_km_per_s": 4.0, "lifetime_ps": 62, "percent_of_heat": 3.7}, {"branch": 1, "at": "q = (1/5, 0, 0)", "equivalent_wavevectors": 2, "frequency_cm-1": 32, "speed_km_per_s": 3.7, "lifetime_ps": 80, "percent_of_heat": 2.9}, {"branch": 3, "at": "q = (1/5, 1/9, 0)", "equivalent_wavevectors": 4, "frequency_cm-1": 76, "speed_km_per_s": 6.9, "lifetime_ps": 15, "percent_of_heat": 2.9}, {"branch": 3, "at": "q = (0, 1/9, 0)", "equivalent_wavevectors": 2, "frequency_cm-1": 58, "speed_km_per_s": 8.0, "lifetime_ps": 19, "percent_of_heat": 2.5}, {"branch": 3, "at": "q = (0, 0, 1/7)", "equivalent_wavevectors": 2, "frequency_cm-1": 43, "speed_km_per_s": 6.2, "lifetime_ps": 28, "percent_of_heat": 2.3}, {"branch": 1, "at": "q = (1/5, 1/9, 0)", "equivalent_wavevectors": 4, "frequency_cm-1": 44, "speed_km_per_s": 4.0, "lifetime_ps": 27, "percent_of_heat": 1.7}, {"branch": 2, "at": "q = (0, 1/9, 0)", "equivalent_wavevectors": 2, "frequency_cm-1": 30, "speed_km_per_s": 4.3, "lifetime_ps": 44, "percent_of_heat": 1.6}], "heat_capacity_weighted_anharmonic_linewidth_percent_of_frequency": 1.6, "cubic_forces_at_classical_thermal_displacements_percent_of_harmonic": 13, "four_phonon_percent_of_heat_carrying_phonons_scattering": 6, "tunnelling_percent_of_conductivity": 3}, "structure": {"cell": {"a": 7.917, "b": 5.265, "c": 6.558, "beta": 91.28}, "sites": [["Mg", "2a", 0, 0, 0], ["Sn", "2c", 0, 0, 0.5], ["P", "4i", 0.3488, 0, 0.2544], ["O", "4i", 0.2432, 0, 0.0644], ["O", "4i", 0.2499, 0, 0.4537], ["O", "8j", 0.0347, 0.2584, 0.7385]], "relaxed_in": "r²SCAN", "starting_structure": "a calculated one, made by putting other elements into a structure from the Materials Project or the Crystallography Open Database and relaxing it with the learned potential PET-OMat"}, "ground_state": {"method": "r²SCAN", "program": "dft", "energy_above_hull_meV_per_atom": 11, "magnetic_order": "none"}, "notes_on_the_results": {"notes": ["The direction of the lowest principal value lies 24° from c.", "The conductivity would be 6% higher without four-phonon scattering, and unchanged in the relaxation-time approximation.", "Our own correction for the longest sound waves, which phono3py's mesh samples poorly, gives 14% of the conductivity.", "The grains' walls are taken to scatter every phonon. The conductivity in grains includes 0.26 W/(m K) of tunnelling, which was calculated again with the walls' scattering added to the modes' widths. The values by axis within one grain include tunnelling.", "Tunnelling isn't calculated again for the mean values without four-phonon scattering and with one isotope of each element, but is held at 0.26 W/(m K).", "By the fitted force constants, the lowest optical mode at Γ is 153 cm⁻¹, moving the atoms mostly along b, with 48% of its kinetic energy on Mg, 36% on Sn and 15% on O (11% on O2); and the lowest mode of the waves that double the cell, at q = (0, 0, 1/2), is 79 cm⁻¹, with 51% of its kinetic energy on Sn, 32% on O (18% on O3 and 11% on O2) and 16% on P. A mode can be low because its atoms are heavy, so these shares needn't show which atom is held most loosely.", "A separate calculation of its harmonic spectrum, by frozen waves, found no imaginary mode at its own wavevectors."]}, "run_times": {"this_property": ["Drawing of randomly displaced supercells: 2 s on 4 vCPUs (AMD EPYC).", "r²SCAN single point, 30 runs: from 7 s (60 atoms, 2×2×2 k-mesh) to 13 s (60 atoms, 12 k-points) on 16 vCPUs, summing to 4.7 min.", "r²SCAN single point, 92 runs: from 10 s (36 atoms, 6 k-points) to 23 s (60 atoms, 6 k-points) on 4 vCPUs (AMD EPYC), summing to 25 min.", "r²SCAN DFPT permittivity and Born charges with their ground state (12 atoms, 75 k-points, further k-points of its own for the field's response): 10 s on 16 vCPUs (AMD EPYC).", "phono3py and FourPhonon, phonon Boltzmann transport with three-phonon scattering and randomly sampled four-phonon processes, after a fit of force constants to given forces (12 atoms, 630 three-phonon q-points): 4.8 min on 16 vCPUs (AMD EPYC).", "Together these used 4.2 vCPU-hours."]}}